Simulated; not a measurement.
{"formula": "BaPtZn2Sn", "space_group": "I4mm", "property": "relaxed structure and formation energy", "method": {"name": "r²SCAN", "program": "our DFT code", "known_error": "On alloys and other crystals with few anions or none in our tests, it missed measured formation enthalpies by 0.05 eV per atom and volumes by 1.5% on average. Its competing phases and elements may have used any of our builds. Put on one zero, their energies agreed within 0.13 meV per atom in nine of ten, but about one magnetic run in fifty ended in another state."}, "notes": ["A learned potential took the relaxation's first steps, and DFT finished it. No distortion of lower symmetry was looked for, except any that an order of spins or orbitals brings, so the crystal may be unstable against one.", "The values with spin–orbit coupling rest on a further run, with no atom moved. All the others leave it out. In our tests on six compounds, our DFT code and VASP differed by 0.01 eV per atom on average in the coupling's effect on the formation energy.", "The hull is built from a list of measured and predicted phases of these elements, in the same method. Most of those were relaxed by a learned potential and then loosely by DFT, which in a few left the potential's cell as it was.", "In our tests the cohesive energies of 22 transition metals missed by 0.4 eV per atom on average, and a compound carries its elements' errors in proportion.", "The states at the Fermi level are averaged over about 0.1 eV.", "The formation energy is relative to bcc Ba, fcc Pt, hcp Zn and grey Sn.", "Our list of phases has no other structure of this formula, so none was compared.", "r²SCAN puts grey tin, the reference for Sn, about 0.1 eV per atom too far below white tin, the metal (against the real difference in Mehl et al., arXiv:2010.07168). So a metal's formation energy can be about 0.1 eV too high for each Sn atom, as our fit to measured intermetallics also finds, with a wide scatter. That changes its energy above the hull only where elemental Sn is a competing phase."], "values": {"formation_energy_eV_per_atom": -0.565, "energy_above_hull_meV_per_atom": 91, "cohesive_energy_eV_per_atom": 3.35, "band_gap_eV": 0.0, "states_at_fermi_level_per_eV_per_atom": 0.42, "unenhanced_sommerfeld_coefficient_mJ_per_K2_per_mol_of_atoms": 0.99, "density_g_per_cm3": 8.32, "volume_Å3_per_atom": 23.23, "magnetic_order": "none", "formation_energy_with_spin_orbit_eV_per_atom": -0.55, "band_gap_with_spin_orbit_eV": 0.0, "states_at_fermi_level_with_spin_orbit_per_eV_per_atom": 0.42, "dimensions_of_bonding": 3, "is_polar": true, "nearest_neighbours_Å": {"Pt–Zn": 2.6, "Pt–Sn": 2.68, "Ba–Zn": 3.46}, "neighbours": {"Ba": "8 Zn (4 at 3.46 and 4 at 3.63 Å), 4 Sn at 3.54 Å and 4 Pt at 3.59 Å [1 more Sn at 4.06 Å]", "Pt": "4 Zn at 2.60 Å, 1 Sn at 2.68 Å and 4 Ba at 3.59 Å", "Zn": "2 Pt at 2.60 Å, 2 Sn at 2.78 Å, 4 Zn at 3.30 Å and 4 Ba (2 at 3.46 and 2 at 3.63 Å)", "Sn": "1 Pt at 2.68 Å, 4 Zn at 2.78 Å and 4 Ba at 3.54 Å [1 more Ba at 4.06 Å]"}, "lowest_mixture_of_other_formulas": [{"formula": "PtZn3", "space_group": "I4/mmm", "share_of_atoms": 0.4, "formation_energy_eV_per_atom": -0.441, "structure_is_from": "the Materials Project"}, {"formula": "BaPtSn", "space_group": "P2_13", "share_of_atoms": 0.3, "formation_energy_eV_per_atom": -0.963, "structure_is_by_analogy": true}, {"formula": "BaZnSn", "space_group": "P6_3/mmc", "share_of_atoms": 0.3, "formation_energy_eV_per_atom": -0.636, "structure_is_from": "the Materials Project"}], "energy_above_that_mixture_meV_per_atom": 91}, "structure": {"cell": {"a": 4.667, "c": 10.665}, "sites": [["Ba", "2a", 0, 0, 0], ["Pt", "2a", 0, 0, 0.3684], ["Zn", "4b", 0, 0.5, 0.2609], ["Sn", "2a", 0, 0, 0.6197]], "relaxed_in": "r²SCAN", "before_relaxation": {"source": "a calculated one from the Open Quantum Materials Database", "space_group": "I4mm", "cell": {"a": 4.662, "c": 10.883}, "sites": [["Ba", "2a", 0, 0, 0], ["Pt", "2a", 0, 0, 0.3729], ["Zn", "4b", 0, 0.5, 0.2628], ["Sn", "2a", 0, 0, 0.6209]]}}, "notes_on_the_results": {"notes": ["No lower state came from starting with parallel spins."]}, "run_times": {"relaxation_and_ground_state": ["The learned potential PET-MAD, first guess at the structure, which DFT may not use (5 atoms): 12 s on 4 vCPUs (Intel Xeon).", "Our DFT code, r²SCAN single point, 5 runs (5 atoms): from 9 s (75 k-points, spin-polarised) to 16 s (864 k-points) on 4 vCPUs (AMD EPYC), summing to 57 s.", "Our DFT code, r²SCAN relaxation (5 atoms, 400 k-points, 5 steps): 16 s on 4 vCPUs (AMD EPYC).", "Our DFT code, r²SCAN single point with band energies (5 atoms, 400 k-points, bands at 199 k-points): 29 s on 4 vCPUs (AMD EPYC).", "Our DFT code, r²SCAN single point with density of states (5 atoms, 147 k-points, 1,176-point k-mesh for the density of states): 14 s on 4 vCPUs (AMD EPYC).", "Our DFT code, r²SCAN+SOC single point with density of states (5 atoms, 147 k-points, 1,176-point k-mesh for the density of states): 14 s on 16 vCPUs (AMD EPYC).", "Together these used 12 vCPU-minutes."]}}